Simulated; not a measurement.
{"formula": "Y3Fe6Co2Ni", "space_group": "R-3m", "property": "plasma frequency and Fermi velocity", "method": {"name": "r²SCAN", "program": "The DFT code and BoltzTraP2 26.3.1", "known_error": "In our tests on 28 metals, its plasma frequencies missed the measured ones by 13% in the median and were mostly too high, most of all in the magnets Fe and FeSn, at 1.7 and 2.6 times the measured."}, "notes": ["BoltzTraP2 interpolated the bands from 290 irreducible k-points. The sums over the Fermi surface are at 300 K, without spin–orbit coupling. The plasma frequency is Drude's, unscreened. All electrons are taken to have one mean free path λ, which isn't calculated. Correlations that make electrons heavier are left out.", "These are the figures of the magnetic order that is given, and can change much with that order.", "The remaining notes are on the crystal's structure and ground state.", "r²SCAN puts the magnetic metals Cr, Fe and Co too low in energy beside many of their compounds, so one that has been made can seem unstable, most of all where that element is among its competing phases.", "r²SCAN can give a metal moments that are too large, or that the real one lacks, and can choose the wrong order."], "structure": {"cell": {"a": 5.132, "c": 24.481}, "sites": [["Y", "3a", 0, 0, 0], ["Y", "6c", 0, 0, 0.1419], ["Fe", "18h", 0.1668, 0.8332, 0.253], ["Co", "6c", 0, 0, 0.3317], ["Ni", "3b", 0, 0, 0.5]], "relaxed_in": "r²SCAN", "starting_structure": "a calculated one from the Open Quantum Materials Database"}, "values": {"plasma_frequency_eV": 3.28, "rms_fermi_velocity_1e5_m_per_s": 3.22, "resistivity_times_mean_free_path_1e-16_ohm_m2": 17.3, "lowest_plasma_frequency_eV": 3.2, "highest_plasma_frequency_eV": 3.43, "resistivity_times_mean_free_path_along_best_axis_1e-16_ohm_m2": 17.0, "resistivity_times_mean_free_path_along_worst_axis_1e-16_ohm_m2": 18.1, "spin_polarisation_of_current_percent": 46}, "ground_state": {"method": "r²SCAN", "program": "dft", "energy_above_hull_meV_per_atom": 83, "magnetic_order": "ferromagnetic"}, "notes_on_the_results": {"notes": ["The plasma frequency is 3.20 eV in the ab plane and 3.43 along c, with a root mean square of 3.28.", "The resistivity times λ is 17.0 × 10⁻¹⁶ Ω m² in the ab plane and 18.1 along c, with a harmonic mean of 17.3.", "The mean plasma frequency is 2.80 eV for the majority spin and 1.70 eV for the minority spin, which add in squares. In these sums the two spins have 0.18 and 0.44 states per eV and atom, with root-mean-square velocities of 5.08 and 1.99 × 10⁵ m/s. With one relaxation time, the current's spin polarisation is 46%, in favour of the majority spin."]}, "run_times": {"this_property": ["r²SCAN single point with band energies, 5 runs (12 atoms, 500 k-points, spin-polarised): from 27 s (bands at 132 k-points) to 54 s (bands at 320 k-points) on 16 vCPUs, summing to 3.5 min.", "BoltzTraP2, band interpolation and Boltzmann transport, 3 runs (12 atoms, 16 bands): from 6 s (132 irreducible k-points) to 10 s (290 irreducible k-points) on 4 vCPUs (AMD EPYC), summing to 23 s.", "Together these used 58 vCPU-minutes."]}}